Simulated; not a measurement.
{"formula": "CoIr5Al4", "space_group": "P4/mmm", "property": "magnetic moments under pressure", "method": {"name": "r²SCAN, from cells of slightly less and more volume with the shape and atoms relaxed, at 0 K", "program": "dft", "known_error": "In our tests of r²SCAN on three strongly magnetic metals, the net moment's fall with pressure was within 12% of the measured one in two of them, but three times too small in YFe₂, and in 29 crystals whose d ln m/d ln V was 1 or more, another meta-GGA found no magnetic order in half, and typically differed by a factor of two in the rest."}, "notes": ["The values leave out spin–orbit coupling.", "The remaining notes are on the crystal's structure and ground state.", "r²SCAN puts the magnetic metals Cr, Fe and Co too low in energy beside many of their compounds, so one that has been made can seem unstable, most of all where that element is among its competing phases.", "r²SCAN can give a metal moments that are too large, or that the real one lacks, and can choose the wrong order."], "caution": "Some of these results are doubtful; see the notes after them.", "structure": {"cell": {"a": 2.991, "c": 14.912}, "sites": [["Co", "1a", 0, 0, 0], ["Ir", "1d", 0.5, 0.5, 0.5], ["Ir", "2h", 0.5, 0.5, 0.1011], ["Ir", "2h", 0.5, 0.5, 0.3005], ["Al", "2g", 0, 0, 0.196], ["Al", "2g", 0, 0, 0.3989]], "relaxed_in": "r²SCAN", "starting_structure": "a calculated one from the Alexandria database"}, "values": {"log_moment_slope_with_log_volume": 0.31, "hydrostatic_bulk_modulus_GPa": 251}, "ground_state": {"method": "r²SCAN", "program": "dft", "energy_above_hull_meV_per_atom": 24, "magnetic_order": "antiferromagnetic", "kind_of_order_is_decided_in_this_method": false}, "notes_on_the_results": {"notes": ["With 2% less and more volume (steps of 0.02 in ln V), and the shape and atoms relaxed, in the same magnetic order, the pressure changes by +5.25 and −4.78 GPa, which is a bulk modulus of 251 GPa. Each 1% of volume changes a by 0.33% and c by 0.34%.", "The integral of the spin density's size, which is 0.31 μB per atom, changes by −0.65% when squeezed and by +0.59% when stretched, so d ln m/d ln V is 0.31.", "Its elastic constants didn't settle whether the structure is mechanically stable, and these results are for it with its symmetry kept.", "The remaining notes are on the crystal's structure and ground state.", "The magnetic order is undecided, since the lowest states are too close to rank with confidence."]}, "run_times": {"this_property": ["r²SCAN relaxation in a fixed cell, 5 runs (20 atoms, 324 k-points, spin-polarised): from 34 s (2 steps) to 93 s (3 steps) on 16 vCPUs, summing to 4.3 min."]}}